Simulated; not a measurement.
{"formula": "C12H18Br4", "space_group": "Cc", "property": "point defect", "of": {"defect": "H vacancy", "site": ["H", "4a", 0.3921, 0.4044, 0.0615]}, "method": {"name": "DD-RSH-CAM supercell at one k-point, with the atoms held where r²SCAN+rVV10 left them after a search in PBEsol, and corrected for its size", "program": "VASP 6.6.1, with our DFT code for the band gap and the permittivities, and pydefect 0.10.1 for the correction"}, "notes": ["Only the nearest neighbours are listed, so longer bonds may be left out.", "The remaining notes are on the crystal's structure and ground state.", "In a crystal of molecules, the gap in r²SCAN+rVV10 was typically 35 to 45% narrower than by G₀W₀ in our tests."], "caution": "Some of these results are doubtful; see the notes after them.", "structure": {"cell": {"a": 6.545, "b": 31.113, "c": 7.548, "beta": 108.2}, "sites": [["C", "4a", 0, 0.0491, 0], ["C", "4a", 0.0085, 0.0815, 0.685], ["C", "4a", 0.1967, 0.1051, 0.2447], ["C", "4a", 0.2086, 0.1086, 0.7373], ["C", "4a", 0.2106, 0.0658, 0.1306], ["C", "4a", 0.2081, 0.1514, 0.7276], ["C", "4a", 0.3346, 0.1904, 0.0943], ["C", "4a", 0.3914, 0.2121, 0.9366], ["C", "4a", 0.3915, 0.4221, 0.3332], ["C", "4a", 0.4026, 0.1796, 0.7861], ["C", "4a", 0.4097, 0.1286, 0.3313], ["C", "4a", 0.4786, 0.1535, 0.1872], ["H", "4a", 0.0342, 0.3948, 0.899], ["H", "4a", 0.021, 0.017, 0.9513], ["H", "4a", 0.0443, 0.2709, 0.4905], ["H", "4a", 0.0487, 0.34, 0.3345], ["H", "4a", 0.0436, 0.0492, 0.6457], ["H", "4a", 0.0539, 0.1681, 0.6786], ["H", "4a", 0.0766, 0.1268, 0.1556], ["H", "4a", 0.1312, 0.0956, 0.3552], ["H", "4a", 0.1702, 0.1782, 0.043], ["H", "4a", 0.2333, 0.4362, 0.2646], ["H", "4a", 0.2682, 0.2361, 0.8747], ["H", "4a", 0.3184, 0.0707, 0.0474], ["H", "4a", 0.3629, 0.0918, 0.784], ["H", "4a", 0.3642, 0.3899, 0.3804], ["H", "4a", 0.3941, 0.1505, 0.4391], ["H", "4a", 0.3921, 0.4044, 0.0615], ["H", "4a", 0.4161, 0.1984, 0.6675], ["H", "4a", 0.4901, 0.132, 0.0766], ["Br", "4a", 0.2785, 0.3263, 0.7948], ["Br", "4a", 0.2901, 0.46, 0.6397], ["Br", "4a", 0.3119, 0.2344, 0.2777], ["Br", "4a", 0.3645, 0.02, 0.3069]], "relaxed_in": "r²SCAN+rVV10", "starting_structure": "a measured one from the Crystallography Open Database"}, "values": {"host_band_gap_eV": 7.23, "stable_charges": [1, 0, -1], "further_charges_may_be_stable": true, "transition_levels": [{"charges": "+1/0", "above_valence_band_eV": 1.78, "below_conduction_band_eV": 5.45}, {"charges": "0/-1", "above_valence_band_eV": 4.14, "below_conduction_band_eV": 3.09}]}, "ground_state": {"method": "r²SCAN+rVV10", "program": "our DFT code", "energy_above_hull_meV_per_atom": 88, "magnetic_order": "none"}, "notes_on_the_results": {"notes": ["Charges from +3 to −1 were calculated, in a supercell of 204 atoms whose images lie 11.4 Å apart. There, at one mean-value k-point, away from Γ, VASP relaxed ten defect structures with PBEsol, and then, with r²SCAN+rVV10, the best at each charge that the defect held. A relaxation stops, often at its first step in the second functional, once it is predicted to gain under 4 meV more in the first or 8 meV in the second, and that gain is counted. One that runs out of steps may have up to 50 meV left. The size correction (after Kumagai and Oba) uses a static permittivity of 2.9 to 3.2 by axis. Of three sites it is on the one that is lowest at a charge of +1, by 0.30 and 0.54 eV in PBEsol. Its other charges were started only there, and on another site its levels may differ. Of the 18 sites that H has, only three were calculated.", "VASP then ran DD-RSH-CAM on three of the defect's structures and on the perfect cell, with the atoms held. Those are the states that were stable in r²SCAN or might become so, and the hybrid hasn't tested any other charge. The valence-band top is the perfect cell's highest level, moved by r²SCAN's step from its k-point to the true top, and the gap of 7.2 eV is DD-RSH-CAM's by our DFT code. DD-RSH-CAM's share of exact exchange falls from 100% at short range to 35% at long range, which is the inverse of the crystal's electronic permittivity, and is half way between at 0.4 Å.", "As the Fermi level rises through the gap, the defect's charge seems to go from +1 to 0, then −1. (+1/0) lies 1.78 eV above the valence-band top and 5.45 eV below the conduction-band bottom. (0/−1) lies 4.14 eV above the valence-band top and 3.09 eV below the conduction-band bottom.", "Counting from the valence-band top, the study from r²SCAN+rVV10's energies, in HSE06's gap of 5.4 eV, has (+1/0) at 0.88 eV; (0/−1) at 3.13 eV. That puts (+1/0) 4.48 eV and (0/−1) 2.23 eV below HSE06's conduction-band bottom.", "At a charge of +1, one H atom nearby moves 1.0 Å, and then has 1 C at 1.09 Å, while 3 other H atoms move 0.6 to 0.8 Å. At a charge of 0, with one unpaired electron and 83% of the atoms' spin on three C, one H atom nearby moves 1.0 Å, and then has 1 C at 1.10 Å, while 2 other H atoms move 0.7 to 0.8 Å. At a charge of −1, one C atom nearby moves 1.0 Å towards the site, and then has 1 H at 1.08 Å, while one other C atom moves 0.5 Å away from the site.", "At a charge of −1, DD-RSH-CAM leaves a force of 0.8 eV/Å, net of any in the perfect cell, on an atom, so that state might gain up to some tenths of an eV by relaxing.", "The study in r²SCAN has these doubts, which the hybrid hasn't tested. A separate search, for the crystal's doping limits, found this defect lower, with a formation energy at the valence-band top of 3.78 eV at a charge of −1, though perhaps on another site. So a stable charge or a level may be missing or wrong here."], "on_the_method": {"known_error": "This sort of defect wasn't checked systematically, but donors' levels deeper than 0.1 eV were 0.4 eV from measured ones on average, and anion vacancies' 0.2 eV."}}, "run_times": {"this_property": ["Our DFT code, r²SCAN DFPT permittivity and Born charges with their ground state (68 atoms, 15 k-points, further k-points of its own for the field's response): 33 s on 16 vCPUs (AMD EPYC).", "Our DFT code, RPA@r²SCAN dielectric matrix at one q-point with its ground state (68 atoms, 3 k-points, 3,046 empty bands, 100 eV screening cutoff): 8.2 min on 16 vCPUs (Intel Xeon).", "Our DFT code, DD-RSH-CAM single point (68 atoms, 9 k-points): 3.4 min on 32 vCPUs (AMD EPYC).", "Our DFT code, DD-RSH-CAM's screened stand-in single point with band energies (68 atoms, 9 k-points, bands at 2 k-points): 1.8 min on 32 vCPUs (AMD EPYC).", "Our DFT code, r²SCAN single point, 2 runs (68 atoms): 12 s (15 k-points) and 27 s (60 k-points) on 16 vCPUs (AMD EPYC).", "Our DFT code, r²SCAN single point with band energies, 3 runs (68 atoms): from 17 s (15 k-points, bands at 13 k-points) to 29 s (15 k-points, bands at 35 k-points) on 16 vCPUs (AMD EPYC), summing to 65 s.", "Our DFT code, HSE06 single point with band energies (68 atoms, 9 k-points, bands at 2 k-points): 2.0 min on 32 vCPUs (AMD EPYC).", "Our DFT code, r²SCAN DFPT Γ-point phonons, permittivity and Born charges with their ground state (68 atoms, 15 k-points, further k-points of its own for the field's response): 5.5 min on 16 vCPUs (AMD EPYC).", "pydefect, finite-size charge corrections, 11 runs: 2 to 4 s each on 4 vCPUs (AMD EPYC), summing to 29 s.", "Its runs, timed or not, include those on the perfect crystal, and the semilocal search for the defect's structures."]}}